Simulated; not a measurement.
{"formula": "BeO", "space_group": "F-43m", "property": "elastic stiffness", "method": {"name": "r²SCAN, from the stresses under strains of about 1% with the atoms relaxed, at 0 K", "program": "dft", "known_error": "In our tests of r²SCAN on semiconductors and insulators without moments, the bulk modulus was typically 6% from the measured one (167 crystals), and the shear modulus 4%, mostly too high (57)."}, "notes": ["The constants are the independent ones, in Voigt's notation.", "The first three moduli are a polycrystal's, as Hill's means of Reuss's and Voigt's bounds, and they give the sound speeds and the Debye temperature. The hydrostatic bulk modulus is a single crystal's, in the limit of zero pressure. The minimum conductivity is Cahill's estimate of what vibrations alone would carry in the same solid fully disordered, at high temperature, and isn't the crystal's.", "An elastically stable crystal can still have unstable vibrations.", "The remaining notes are on the crystal's structure and ground state.", "The gap in r²SCAN is typically 20 to 30% too narrow, by our tests."], "caution": "The crystal's structure or ground state is in some doubt; see the notes after the results.", "values": {"bulk_modulus_GPa": 225, "shear_modulus_GPa": 166, "young_modulus_GPa": 399, "poisson_ratio": 0.2, "elastically_stable": true, "elastic_constants_GPa": {"C11": 364, "C12": 156, "C44": 227}, "density_g_per_cm3": 3.04, "hydrostatic_bulk_modulus_GPa": 225, "bulk_modulus_bounds_GPa": [225, 225], "shear_modulus_bounds_GPa": [154, 178], "universal_anisotropy_index": 0.77, "bulk_over_shear_modulus": 1.36, "young_moduli_along_x_y_z_GPa": [270, 270, 270], "linear_compressibilities_along_x_y_z_per_TPa": [1.48, 1.48, 1.48], "longitudinal_sound_speed_km_per_s": 12.1, "transverse_sound_speed_km_per_s": 7.39, "mean_sound_speed_km_per_s": 8.16, "debye_temperature_K": 1280, "minimum_lattice_thermal_conductivity_W_per_m_K": 4.2}, "measured": ["Measured on BeO (P63mc): Debye temperature 1173 K (approximate).", "Measured on BeO (hexagonal, P63mc): Debye temperature 1260 K.", "Measured on BeO (hexagonal, P63mc): Poisson's ratio 0.26 (ceramic, 99.5% pure).", "Measured on BeO (P63mc): Poisson's ratio 0.26 (ceramic).", "Measured on BeO (P63mc): Young's modulus 310 GPa (ceramic, 98% BeO).", "Measured on BeO (P63mc): Young's modulus 400 GPa (ceramic, hot pressed).", "Measured on BeO (phase not stated): Young's modulus 345 GPa (substrate ceramic with traces of glass).", "Measured on BeO (wurtzite, P63mc): bulk modulus 224 GPa.", "Measured on BeO (P63mc): bulk modulus 220 GPa.", "Measured on BeO (wurtzite, P63mc): bulk modulus 220.1 GPa.", "Measured on BeO (P63mc): density 2.9 g/cm³ (293 K).", "Measured on BeO (P63mc): density 3.03 g/cm³ (293 K).", "Measured on BeO (P63mc): density 3.01 g/cm³ (theoretical density).", "Measured on BeO (bromellite, P63mc): longitudinal speed of sound 12.05 km/s (polycrystal, 298 K, ultrasonic interferometry).", "Measured on BeO (P63mc): longitudinal speed of sound 12.16 km/s (298 K).", "Measured on BeO (wurtzite, P63mc): longitudinal speed of sound 12.391 km/s (298 K, Hill average of single-crystal elastic constants, ultrasonic pulse).", "Measured on BeO (bromellite, P63mc): shear modulus 162 GPa (298 K).", "Measured on BeO (P63mc): shear modulus 145 GPa (ceramic, sample density 2.84 g/cm3, not fully dense).", "Measured on BeO (P63mc): shear modulus 161.8 GPa (polycrystal, 298 K).", "Measured on BeO (P63mc): transverse speed of sound 7.03 km/s (ceramic, sample density 2.84 g/cm3, not fully dense).", "Measured on BeO (P63mc): transverse speed of sound 7.11 km/s (isotropic average)."], "structure": {"cell": {"a": 3.796}, "sites": [["Be", "4a", 0, 0, 0], ["O", "4c", 0.25, 0.25, 0.25]], "relaxed_in": "r²SCAN", "starting_structure": "a calculated one from the Alexandria database"}, "ground_state": {"method": "r²SCAN", "program": "dft", "energy_above_hull_meV_per_atom": 7, "magnetic_order": "none"}, "notes_on_the_results": {"notes": ["The remaining notes are on the crystal's structure and ground state.", "The crystal lies 7 meV per atom above another structure of this formula, a measured one (COD 9008861) in space group P6_3mc."]}, "run_times": {"this_property": ["r²SCAN relaxation in a fixed cell for the elastic constants, 2 runs (2 atoms, 11×11×11 k-mesh, 3 steps): 8 s each on 4 vCPUs (AMD EPYC)."]}}